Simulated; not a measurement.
{"formula": "Cu3VSe4", "space_group": "P-43m", "property": "point defect", "of": {"defect": "interstitial Se"}, "method": {"name": "r²SCAN supercell at one k-point, searched from several starting structures in PBEsol, corrected for its size, and set against HSE06's band edges", "program": "VASP 6.6.1, with our DFT code for the band edges and the permittivity, and pydefect 0.10.1 for the correction", "known_error": "This sort of defect wasn't checked systematically, but donors' levels deeper than 0.1 eV were 0.4 eV from measured ones on average, and anion vacancies' 0.6 eV; formation energies were 0.5 eV off for Schottky and Frenkel pairs, nearly all in halides, and a like calculation of neutral oxygen vacancies was 0.8 eV off."}, "notes": ["The remaining notes are on the crystal's structure and ground state.", "r²SCAN puts Cu's and Ag's filled d levels too high, so such a compound's gap is typically 0.6 to 1.1 eV too narrow, and can close."], "caution": "Some of these results are doubtful; see the notes after them.", "values": {"host_band_gap_eV": 1.73, "stable_charges": [2, 0, -1], "transition_levels": [{"charges": "+2/0", "above_valence_band_eV": 0.18, "below_conduction_band_eV": 1.55}, {"charges": "0/-1", "above_valence_band_eV": 1.14, "below_conduction_band_eV": 0.6}], "formation_energy_with_fermi_level_at_valence_band_top_eV": {"+3": 2.47, "+2": 1.81, "+1": 2.13, "0": 2.17, "-1": 3.31, "-2": 5.97}, "formation_energy_with_fermi_level_in_mid_gap_eV": 2.17, "growth_for_these_energies": {"favours_the_defect": "most", "chemical_potentials_from_elements_at_0_K_eV": {"Se": 0.0}, "in_equilibrium_with": ["elemental Se"]}, "opposite_growth": {"chemical_potentials_from_elements_at_0_K_eV": {"Se": -0.81}, "in_equilibrium_with": ["elemental Cu", "solid V₃Se₄ from the Materials Project"], "adds_to_formation_energy_eV": 0.81}, "unpaired_electrons": {"+2": 0, "0": 0, "-1": 1}, "capture_of_a_carrier": {"charge_before": -1, "captures": "hole", "zero_phonon_line_eV": 1.13, "relaxation_energy_eV": 0.08, "mean_phonon_energy_meV": null, "huang_rhys_factor": null, "classical_barrier_to_nonradiative_capture_eV": null, "emission_peak_if_radiative_eV": 1.06, "emission_width_at_300_K_eV": 0.15}}, "structure": {"cell": {"a": 5.582}, "sites": [["Cu", "3c", 0, 0.5, 0.5], ["V", "1b", 0.5, 0.5, 0.5], ["Se", "4e", 0.2573, 0.2573, 0.2573]], "relaxed_in": "r²SCAN", "starting_structure": "a calculated one from the Materials Project"}, "ground_state": {"method": "r²SCAN", "program": "our DFT code", "energy_above_hull_meV_per_atom": 0, "magnetic_order": "none"}, "notes_on_the_results": {"notes": ["Charges from +4 to −2 were calculated, in a supercell of 48 atoms whose images lie 9.7 Å apart. There, at one mean-value k-point, away from Γ, VASP relaxed 26 defect structures with PBEsol, and then, with r²SCAN, the best at each charge that the defect held. A relaxation stops, often at its first step in the second functional, once it is predicted to gain under 4 meV more in the first or 8 meV in the second, and that gain is counted. One that runs out of steps may have up to 50 meV left. The size correction (after Kumagai and Oba) uses a static permittivity of 8.1.", "Aligned by the mean electrostatic potential, HSE06's valence-band top lies 0.46 eV below r²SCAN's, and its conduction-band bottom 0.27 eV above r²SCAN's, whose gap is 0.99 eV with the supercell's settings. Unless it is said below, a deep level stays put while those edges move, so its depth changes by that edge's shift.", "The level (+2/0) takes more than one electron at once (negative U), and there the charge +1 lies 0.14 eV higher.", "At a charge of −1, with one unpaired electron and 75% of the atoms' spin on one V, it has 1 Se at 2.28 Å and 1 Cu at 2.33 Å, and one Se atom has moved 1.2 Å away from it. At a charge of 0, it has 1 Se at 2.27 Å and 1 Cu at 2.30 Å, and one Se atom has moved 1.1 Å away from it. At a charge of +2, it has 3 Cu at 2.50 Å, 3 Se at 2.80 to 2.83 Å and 1 V at 2.96 Å.", "At a charge of −1 the defect can capture a hole from the valence-band top, which frees 1.13 eV. The atoms then move, by 2.7 amu^½ Å in mass-weighted distance, and give 0.08 eV to phonons, so the emission peaks at 1.06 eV. They relax too little within the cell for the phonons' energy to be told from noise, but by a classical estimate the band is 0.15 eV wide at half its height at 300 K. As it came, that energy is 25 meV, for a Huang–Rhys factor of 3.2, which is only for information. The two states' parabolas cross 3.5 eV up, which is the classical barrier to capture without light. Any error in HSE06's gap passes into these energies. With so little relaxation the barrier can't be told from noise either. In our tests in GaN, this method's emission peaks were 0.15 to 0.9 eV too low.", "That near the valence-band top, and at so high a charge, (+2/0) may not lie in the gap at all, given the error of the correction for the cell's size.", "With the Fermi level at the valence-band top, the formation energy is 3.57 eV at a charge of +4. By these runs that charge is never stable, and in a larger cell the defect may not keep it.", "At a charge of +3, where it isn't stable, the last carriers may be the band's own, which only so small a cell holds near the defect. The size correction reaches 1.9 eV, so the energy at a charge of +3 is less sure. The level (+2/0) lies inside r²SCAN's own valence band, and would leave the gap if it moved with that edge to HSE06's. Each charge's spin was chosen at a k-point that splits degenerate levels, and in PBEsol unless another came close there, so a higher one may be the true one. Only its likeliest places were calculated, so a lower one may have been missed. Only the nearest neighbours are listed, so longer bonds may be left out."]}, "run_times": {"this_property": ["Our DFT code, r²SCAN single point (8 atoms, 54 k-points): 7 s on 4 vCPUs (AMD EPYC).", "Our DFT code, HSE06 single point with band energies (8 atoms, 5×5×5 k-mesh, bands at 4 k-points): 63 s on 16 vCPUs (AMD EPYC).", "Our DFT code, r²SCAN single point with band energies (8 atoms, 108 k-points, bands at 4 k-points): 13 s on 4 vCPUs (Intel Xeon).", "Our DFT code, r²SCAN DFPT Γ-point phonons, permittivity and Born charges with their ground state (8 atoms, 128 k-points, further k-points of its own for the field's response): 59 s on 4 vCPUs (AMD EPYC 9R45).", "pydefect, finite-size charge corrections, 27 runs: 2 to 4 s each on 4 vCPUs, summing to 75 s.", "Its runs, timed or not, include those on the perfect crystal, and any on an element, but not those behind its hull of competing phases."]}}